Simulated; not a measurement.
{"formula": "C12H17N4O6P", "space_group": "Pmn2_1", "property": "electric field gradients and quadrupole couplings", "method": {"name": "r²SCAN+rVV10", "program": "dft", "known_error": "In our tests on 74 crystals, 83 quadrupole couplings of various elements lay typically 10% from the measured ones, and within 25% four times in five, though small ones can be far off."}, "notes": ["The gradients are for atoms at rest. Vzz is the tensor's principal value of largest size. A coupling is the size of eQVzz/h, for the isotope's tabulated quadrupole moment Q (Stone, IAEA, INDC(NDS)-0833, 2021). A site's number counts its element's sites in the structure's order.", "Our tests had no ²H, and no ¹⁴N in a molecule. Where water or a CH₃, NH₃ or NH₄ group turns, a measured coupling is an average, and can be far smaller.", "The remaining notes are on the crystal's structure and ground state.", "In a crystal of molecules, the gap in r²SCAN+rVV10 was typically 35 to 45% narrower than by G₀W₀ in our tests."], "caution": "Some of these results are doubtful; see the notes after them.", "values": {"sites": {"C1": {"Vzz_1e21_V_per_m2": 3.3, "asymmetry": 0.95}, "C2": {"Vzz_1e21_V_per_m2": 3.3, "asymmetry": 0.12}, "C3": {"Vzz_1e21_V_per_m2": 2.61, "asymmetry": 0.24}, "C4": {"Vzz_1e21_V_per_m2": -3.4, "asymmetry": 0.98}, "C5": {"Vzz_1e21_V_per_m2": 4.35, "asymmetry": 0.08}, "C6": {"Vzz_1e21_V_per_m2": 3.21, "asymmetry": 0.14}, "H1": {"Vzz_1e21_V_per_m2": 3.08, "asymmetry": 0.13, "isotope": "2H", "quadrupole_coupling_size_MHz": 0.213, "highest_NQR_line_MHz": 0.166}, "H2": {"Vzz_1e21_V_per_m2": 4.1, "asymmetry": 0.11, "isotope": "2H", "quadrupole_coupling_size_MHz": 0.283, "highest_NQR_line_MHz": 0.22}, "H3": {"Vzz_1e21_V_per_m2": 1.64, "asymmetry": 0.02, "isotope": "2H", "quadrupole_coupling_size_MHz": 0.114, "highest_NQR_line_MHz": 0.086}, "H4": {"Vzz_1e21_V_per_m2": 3.19, "asymmetry": 0.18, "isotope": "2H", "quadrupole_coupling_size_MHz": 0.221, "highest_NQR_line_MHz": 0.175}, "H5": {"Vzz_1e21_V_per_m2": 2.69, "asymmetry": 0.09, "isotope": "2H", "quadrupole_coupling_size_MHz": 0.186, "highest_NQR_line_MHz": 0.143}, "H6": {"Vzz_1e21_V_per_m2": 2.81, "asymmetry": 0.17, "isotope": "2H", "quadrupole_coupling_size_MHz": 0.194, "highest_NQR_line_MHz": 0.154}, "H7": {"Vzz_1e21_V_per_m2": 0.81, "asymmetry": 0.45, "isotope": "2H", "quadrupole_coupling_size_MHz": 0.056, "highest_NQR_line_MHz": 0.049}, "H8": {"Vzz_1e21_V_per_m2": 2.61, "asymmetry": 0.08, "isotope": "2H", "quadrupole_coupling_size_MHz": 0.18, "highest_NQR_line_MHz": 0.139}, "H9": {"Vzz_1e21_V_per_m2": 2.84, "asymmetry": 0.01, "isotope": "2H", "quadrupole_coupling_size_MHz": 0.196, "highest_NQR_line_MHz": 0.148}, "H10": {"Vzz_1e21_V_per_m2": 2.87, "asymmetry": 0.03, "isotope": "2H", "quadrupole_coupling_size_MHz": 0.199, "highest_NQR_line_MHz": 0.151}, "P": {"Vzz_1e21_V_per_m2": -1.49, "asymmetry": 0.66}, "O1": {"Vzz_1e21_V_per_m2": -13.3, "asymmetry": 0.9, "isotope": "17O", "quadrupole_coupling_size_MHz": 8.21, "highest_NQR_line_MHz": 2.21}, "O2": {"Vzz_1e21_V_per_m2": 7.74, "asymmetry": 0.2, "isotope": "17O", "quadrupole_coupling_size_MHz": 4.79, "highest_NQR_line_MHz": 1.43}, "O3": {"Vzz_1e21_V_per_m2": 7.8, "asymmetry": 0.43, "isotope": "17O", "quadrupole_coupling_size_MHz": 4.83, "highest_NQR_line_MHz": 1.4}, "O4": {"Vzz_1e21_V_per_m2": -14.4, "asymmetry": 0.37, "isotope": "17O", "quadrupole_coupling_size_MHz": 8.9, "highest_NQR_line_MHz": 2.6}, "N1": {"Vzz_1e21_V_per_m2": -5.33, "asymmetry": 0.49, "Vzz_axis": "at 88° to the line to its nearest atom, an H", "isotope": "14N", "quadrupole_coupling_size_MHz": 2.63, "highest_NQR_line_MHz": 2.3}, "N2": {"Vzz_1e21_V_per_m2": -4.06, "asymmetry": 0.27, "Vzz_axis": "towards a neighbouring H", "isotope": "14N", "quadrupole_coupling_size_MHz": 2.01, "highest_NQR_line_MHz": 1.64}}}, "structure": {"cell": {"a": 22.136, "b": 4.528, "c": 7.08}, "sites": [["C", "4b", 0.1152, 0.0845, 0], ["C", "4b", 0.1422, 0.7299, 0.2648], ["C", "4b", 0.1517, 0.8629, 0.0728], ["C", "4b", 0.1708, 0.0991, 0.7181], ["C", "4b", 0.1988, 0.7605, 0.9603], ["C", "4b", 0.2088, 0.879, 0.7822], ["H", "2a", 0, 0.4141, 0.2213], ["H", "2a", 0, 0.3769, 0.442], ["H", "2a", 0, 0.9918, 0.8011], ["H", "4b", 0.0667, 0.9897, 0.3207], ["H", "4b", 0.0771, 0.1822, 0.073], ["H", "4b", 0.0861, 0.7354, 0.4932], ["H", "4b", 0.0945, 0.3702, 0.7737], ["H", "4b", 0.1745, 0.2058, 0.5812], ["H", "4b", 0.2279, 0.5867, 0.0132], ["H", "4b", 0.2459, 0.7997, 0.6968], ["P", "2a", 0, 0.6801, 0.8105], ["O", "2a", 0, 0.267, 0.3245], ["O", "2a", 0, 0.5878, 0.0145], ["O", "4b", 0.0568, 0.5856, 0.7009], ["O", "4b", 0.1769, 0.5331, 0.3203], ["N", "4b", 0.0964, 0.8335, 0.3664], ["N", "4b", 0.1256, 0.194, 0.8282]], "relaxed_in": "r²SCAN+rVV10", "starting_structure": "a measured one from the Crystallography Open Database"}, "ground_state": {"method": "r²SCAN+rVV10", "program": "dft", "energy_above_hull_meV_per_atom": 187, "magnetic_order": "none"}, "notes_on_the_results": {"notes": ["By Löwdin's projections, N1's p orbital along the axis of Vzz holds 1.60 electrons, and the two across it 1.31 each on average; N2's p orbital along the axis of Vzz holds 1.40 electrons, and the two across it 1.24 each on average. These counts move charge from anions to cations, so they compare only between sites with like neighbours, and to about 0.03 electron. In our tests such counts followed large changes of a gradient, but not always those of about 10%.", "Where the asymmetry is near 1, Vzz's sign and axis say little."]}, "run_times": {"this_property": ["r²SCAN+rVV10 single point with electric field gradients (80 atoms, 60 k-points): 32 s on 16 vCPUs (AMD EPYC).", "r²SCAN+rVV10 single point (80 atoms, 60 k-points): 2.0 min on 16 vCPUs (Intel Xeon).", "Together these used 41 vCPU-minutes."]}}